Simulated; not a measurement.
{"formula": "GaSnI2Cl", "space_group": "Cmcm", "property": "relaxed structure and formation energy", "method": {"name": "r²SCAN+rVV10", "program": "our DFT code", "known_error": "On layered crystals in our tests, it missed measured formation enthalpies by 0.08 eV per atom and volumes by 1.9% on average. Its competing phases and elements may have used any of our builds. Put on one zero, their energies agreed within 0.13 meV per atom in nine of ten, but about one magnetic run in fifty ended in another state."}, "notes": ["A learned potential took the relaxation's first steps, and DFT finished it. No distortion of lower symmetry was looked for, except any that an order of spins or orbitals brings, so the crystal may be unstable against one.", "The values with spin–orbit coupling rest on a further run, with no atom moved. All the others leave it out. In our tests on six compounds, our DFT code and VASP differed by 0.01 eV per atom on average in the coupling's effect on the formation energy.", "The hull is built from a list of measured and predicted phases of these elements, in the same method. Most of those were relaxed by a learned potential and then loosely by DFT, which in a few left the potential's cell as it was.", "Our list of phases has no other structure of this formula, so none was compared.", "The gap of a halide in r²SCAN+rVV10 is typically 25 to 35% too narrow, by our tests.", "With spin–orbit coupling a gap in r²SCAN+rVV10 is usually too narrow, so it needn't be nearer the real one than the gap without."], "values": {"formation_energy_eV_per_atom": -0.601, "energy_above_hull_meV_per_atom": 95, "cohesive_energy_eV_per_atom": 2.74, "band_gap_eV": 1.94, "gap_is_direct": false, "least_direct_gap_eV": 2.1, "density_g_per_cm3": 4.67, "volume_Å3_per_atom": 33.96, "magnetic_order": "none", "formation_energy_with_spin_orbit_eV_per_atom": -0.587, "band_gap_with_spin_orbit_eV": 1.81, "least_direct_gap_with_spin_orbit_eV": 1.87, "dimensions_of_bonding": 2, "is_polar": false, "nearest_neighbours_Å": {"Sn–Cl": 2.87, "Ga–Cl": 2.98, "Sn–I": 3.15}, "neighbours": {"Ga": "2 Cl at 2.98 Å (97° apart) and 2 I at 3.40 Å [GaCl₂I₂, all to one side, with angles of 79, 97 and 145°; 4 more I at 3.59 Å]", "Sn": "2 Cl at 2.87 Å and 4 I at 3.15 Å [SnCl₂I₄ octahedron, angles 85 to 95°]", "I": "2 Sn at 3.15 Å and 1 Ga at 3.40 Å", "Cl": "2 Sn at 2.87 Å and 2 Ga at 2.98 Å"}, "lowest_mixture_of_other_formulas": [{"formula": "Ga2SnI6", "space_group": "R3", "share_of_atoms": 0.54, "formation_energy_eV_per_atom": -0.531, "structure_is_from": "Alexandria"}, {"formula": "GaCl2", "space_group": "C2/m", "share_of_atoms": 0.24, "formation_energy_eV_per_atom": -1.258, "structure_is_by_analogy": true}, {"formula": "SnICl", "space_group": "Pnma", "share_of_atoms": 0.12, "formation_energy_eV_per_atom": -0.889, "structure_is_from": "the Materials Project"}, {"formula": "Sn", "share_of_atoms": 0.1}], "energy_above_that_mixture_meV_per_atom": 95}, "structure": {"cell": {"a": 4.466, "b": 14.562, "c": 10.443}, "sites": [["Ga", "4c", 0, 0.2838, 0.25], ["Sn", "4a", 0, 0, 0], ["I", "8f", 0, 0.3539, 0.5608], ["Cl", "4c", 0, 0.9189, 0.25]], "relaxed_in": "r²SCAN+rVV10", "before_relaxation": {"source": "a calculated one from the Alexandria database", "space_group": "Cmcm", "cell": {"a": 4.547, "b": 14.919, "c": 10.609}, "sites": [["Ga", "4c", 0, 0.2883, 0.25], ["Sn", "4a", 0, 0, 0], ["I", "8f", 0, 0.3557, 0.5581], ["Cl", "4c", 0, 0.9203, 0.25]]}}, "notes_on_the_results": {"notes": ["Through its 2 I and 2 Cl, Ga shares edges with 4 Sn, and corners with 2 Ga (Ga–Cl–Ga 97°). Through its 4 I and 2 Cl, Sn shares edges with 4 Ga and 2 Sn, and corners with 2 Sn (Sn–Cl–Sn 131°).", "The strongest bonds, judged by their lengths, form layers, and the shortest contact between those is Ga–I at 3.59 Å.", "The formation energy is relative to α-Ga, grey Sn, solid I₂ and Cl₂ molecules.", "The GaCl₂ in the mixture lies 30 meV per atom below a measured form, which is in space group Pnna (COD 2107309).", "No moments survive from a start with parallel spins.", "The band gap is indirect, from a point near k = (0.23, 0, 0) to the zone-boundary point k = (0.5, 0.5, 0). The least direct gap lies at the zone-boundary point k = (0, 1, 0). Here k is in the reciprocal axes of the conventional cell."]}, "run_times": {"relaxation_and_ground_state": ["The learned potential PET-MAD, first guess at the structure, which DFT may not use (10 atoms): 11 s on 4 vCPUs (Intel Xeon).", "Our DFT code, r²SCAN+rVV10 single point, 2 runs (10 atoms): 14 s (24 k-points) and 21 s (45 k-points, spin-polarised) on 4 vCPUs (Intel Xeon).", "Our DFT code, r²SCAN+rVV10 relaxation, 2 runs (10 atoms): 15 s (120 k-points, 2 steps) and 20 s (45 k-points, 7 steps) on 16 vCPUs (Intel Xeon).", "Our DFT code, r²SCAN+rVV10 single point with band energies, 2 runs (10 atoms, 45 k-points): 10 s (bands at 39 k-points) and 17 s (bands at 63 k-points) on 16 vCPUs (Intel Xeon).", "Our DFT code, r²SCAN+rVV10+SOC single point with band energies, 2 runs (10 atoms, 24 k-points): 15 s (bands at 10 k-points) and 15 s (with a search for the band edges over many further k-points) on 16 vCPUs (Intel Xeon).", "Together these used 28 vCPU-minutes."]}}